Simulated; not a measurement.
{"formula": "La3AgO6", "space_group": "P2/m", "property": "electronic permittivity and Born charges", "method": {"name": "HSE06 perturbation theory, with the ions held, on the structure from r²SCAN", "program": "dft", "known_error": "In our tests of HSE06 on 19 crystals without moments, the electronic permittivity was typically 2% from the measured one, and at worst 35% too low."}, "notes": ["The indices and the reflectance, at normal incidence, hold well below the gap and above the vibrations, and the polarisability is by Clausius and Mossotti's relation. A single permittivity is a mean over directions, and the single index and the reflectance follow from the mean electronic permittivity. The principal indices are listed lowest first, and the birefringence is their spread.", "Tensors have x along a and y in the plane of a and b, and a Born tensor is that of the atom at its site's listed position, with a row for each direction of the field. An element's sites are numbered in the structure's order.", "The structure's stability wasn't tested in HSE06.", "The remaining notes are on the crystal's structure and ground state.", "In our tests on oxides and fluorides of Cu or Ag that is beyond divalent, the gap in r²SCAN was typically 45 to 65% narrower than HSE06's, which may itself be too wide."], "caution": "Some of these results are doubtful; see the notes after them.", "values": {"electronic_permittivity": 4.73, "refractive_index": 2.17, "principal_refractive_indices": [1.971, 2.215, 2.323], "birefringence": 0.352, "reflectance_below_the_gap": 0.137, "electronic_polarisability_Å3_per_formula_unit": 20.5, "electronic_permittivity_tensor": [[4.29, 0, -0.5], [0, 5.4, 0], [-0.5, 0, 4.5]], "born_charges_e": [{"site": "Ag", "mean": 1.89, "tensor": [[1.08, 0, -0.81], [0, 2.9, 0], [-0.93, 0, 1.69]]}, {"site": "La1", "mean": 4.06, "tensor": [[4.43, 0, -0.58], [0, 3.38, 0], [-0.04, 0, 4.37]]}, {"site": "La2", "mean": 4.36, "tensor": [[3.95, 0, 0.07], [0, 5.05, 0], [0.07, 0, 4.09]]}, {"site": "O1", "mean": -2.78, "tensor": [[-2.42, 0, 0.27], [0, -2.84, 0], [0, 0, -3.08]]}, {"site": "O2", "mean": -2.28, "tensor": [[-2.14, -0.35, 0.18], [-0.46, -2.68, 0.64], [0.21, 0.39, -2.02]]}]}, "structure": {"cell": {"a": 3.979, "b": 5.754, "c": 6.978, "beta": 104.16}, "sites": [["Ag", "1a", 0, 0, 0], ["La", "1c", 0, 0, 0.5], ["La", "2n", 0.3854, 0.5, 0.2258], ["O", "2l", 0.5, 0.2538, 0.5], ["O", "4o", 0.1375, 0.2487, 0.8332]], "relaxed_in": "r²SCAN", "starting_structure": "a calculated one, made by putting other elements into a structure from the Materials Project or the Crystallography Open Database and relaxing it with the learned potential PET-OMat"}, "ground_state": {"method": "r²SCAN", "program": "dft", "energy_above_hull_meV_per_atom": 0, "magnetic_order": "none"}, "notes_on_the_results": {"notes": ["Where the gap without exact exchange is narrow or closed, as it is here, HSE06's electronic permittivity can be far off.", "The remaining notes are on the crystal's structure and ground state.", "The crystal's relaxation began in space group P-1 with 10 atoms in the primitive cell, and ended within 0.03 Å of the higher symmetry of space group P2/m."]}, "run_times": {"this_property": ["HSE06 single point (10 atoms, 36 k-points): 19 s on 16 vCPUs (AMD EPYC).", "HSE06 DFPT permittivity and Born charges with their ground state (10 atoms, 36 k-points, further k-points of its own for the field's response): 70 s on 16 vCPUs (AMD EPYC).", "Together these used 24 vCPU-minutes."]}}